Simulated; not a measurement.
{"formula": "Nb4SnC2Te", "space_group": "P-6m2", "property": "electric field gradients and quadrupole couplings", "method": {"name": "r²SCAN", "program": "dft", "known_error": "In our tests on 74 crystals, 83 quadrupole couplings of various elements lay typically 10% from the measured ones, and within 25% four times in five, though small ones can be far off."}, "notes": ["The gradients are for atoms at rest. Vzz is the tensor's principal value of largest size. A coupling is the size of eQVzz/h, for the isotope's tabulated quadrupole moment Q (Stone, IAEA, INDC(NDS)-0833, 2021). A site's number counts its element's sites in the structure's order.", "Spin–orbit coupling is left out, which can move the gradients at and beside Sn and Te. In our tests it moved some heavy elements' by next to nothing, and Bi's in Bi₂Se₃ by over half."], "caution": "Some of these results are doubtful; see the notes after them.", "values": {"sites": {"Nb1": {"Vzz_1e21_V_per_m2": 3.36, "asymmetry": 0.0, "Vzz_axis": "along c", "isotope": "93Nb", "quadrupole_coupling_size_MHz": 26.0, "highest_NQR_line_MHz": 4.33}, "Nb2": {"Vzz_1e21_V_per_m2": 2.04, "asymmetry": 0.0, "Vzz_axis": "along c", "isotope": "93Nb", "quadrupole_coupling_size_MHz": 15.8, "highest_NQR_line_MHz": 2.63}, "Sn": {"Vzz_1e21_V_per_m2": -26.9, "asymmetry": 0.0}, "C": {"Vzz_1e21_V_per_m2": 0.14, "asymmetry": 0.0}, "Te": {"Vzz_1e21_V_per_m2": 9.14, "asymmetry": 0.0}}}, "structure": {"cell": {"a": 3.383, "c": 13.088}, "sites": [["Nb", "2g", 0, 0, 0.3346], ["Nb", "2h", "1/3", "2/3", 0.1726], ["Sn", "1a", 0, 0, 0], ["C", "2i", "2/3", "1/3", 0.2543], ["Te", "1d", "1/3", "2/3", 0.5]], "relaxed_in": "r²SCAN", "starting_structure": "a calculated one from the Open Quantum Materials Database"}, "ground_state": {"method": "r²SCAN", "program": "dft", "energy_above_hull_meV_per_atom": 100, "magnetic_order": "none"}, "notes_on_the_results": {"notes": ["By Löwdin's projections, Nb1's d orbitals hold 4.23 electrons, and dxy + dx²−y² − (dxz + dyz)/2 − dz² is +0.05, with z along the axis of Vzz; Nb2's d orbitals hold 4.19 electrons, and dxy + dx²−y² − (dxz + dyz)/2 − dz² is −0.03, with z along the axis of Vzz. These counts move charge from anions to cations, so they compare only between sites with like neighbours, and to about 0.03 electron. A positive imbalance makes Vzz more positive, but uneven p orbitals, which aren't counted, often outweigh it.", "At Sn, C and Te, a coarser mesh of k-points may change the gradient by up to a quarter, or by 0.04 × 10²¹ V/m² where it is small."]}, "run_times": {"this_property": ["r²SCAN single point with electric field gradients (8 atoms, 4,032 k-points): 15 s on 16 vCPUs (AMD EPYC).", "r²SCAN single point with electric field gradients (8 atoms, 1,805 k-points): 30 s on 4 vCPUs (AMD EPYC).", "r²SCAN single point (8 atoms, 900 k-points): 24 s on 4 vCPUs (AMD EPYC).", "Together these used 7.6 vCPU-minutes."]}}